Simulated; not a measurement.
{"formula": "TaPd2Se3", "space_group": "P2_1/m", "property": "orbital make-up of the electronic states", "method": {"name": "r²SCAN+rVV10, with Löwdin's projections of the states", "program": "our DFT code", "known_error": "In our tests on 61 crystals, our DFT code and VASP agreed within 0.05 eV on a centre and 1 point on a share nine times in ten, but another choice of orbitals often changes a share by 10 to 60% of itself, and typically moves a centre by 0.1 eV, or by 0.3 for an early metal's d and 0.7 for a metal's p."}, "notes": ["Our DFT code projects the states on free atoms' orbitals, made orthogonal by Löwdin's method, and our own script averages over energy, so counts and shares are approximate.", "A shell's centre is the mean energy of the middle 80% of its filled states, over all its element's atoms, and its marks are the means around their 10% and 90% points. Its count includes its share of the bonds, so a formally empty shell has one too.", "Energies are from the Fermi level, and states are counted down to −12 eV, or −17 for Ta 5d and Se 4p. A shell may have gaps between its marks, so its centre is a mean and needn't be a level. Weight in a distant band can pull a mark far out, and the centre too.", "Densities of states are of both spins, and are converged to about 5%, except beside narrow peaks and in dips. Those at the Fermi level are averaged over about 0.1 eV, so beside a steep edge they take in its tail.", "The rest of the states lies in shells that aren't named, such as most elements' outer s, or in no orbital, as between the atoms. Most metals' empty p shells aren't projected on, so their neighbours' counts and shares take in part of that weight.", "These states are calculated without spin–orbit coupling, which would split Se 4p and Ta 5d."], "structure": {"cell": {"a": 7.22, "b": 3.562, "c": 9.925, "beta": 99.38}, "sites": [["Pd", "2e", 0.0778, 0.25, 0.4232], ["Pd", "2e", 0.6113, 0.25, 0.0889], ["Ta", "2e", 0.2121, 0.25, 0.7035], ["Se", "2e", 0.5572, 0.25, 0.8102], ["Se", "2e", 0.688, 0.25, 0.4687], ["Se", "2e", 0.9644, 0.25, 0.1668]], "relaxed_in": "r²SCAN+rVV10", "starting_structure": "a calculated one from the Alexandria database"}, "values": {"filled_shells": {"Pd 4d": {"electrons_per_atom": 9.1, "centre_eV": -3.04, "lower_mark_eV": -5.1, "upper_mark_eV": -1.0}, "Ta 5d": {"electrons_per_atom": 3.8, "centre_eV": -3.32, "lower_mark_eV": null, "upper_mark_eV": -0.9}, "Se 4p": {"electrons_per_atom": 4.3, "centre_eV": -3.58, "lower_mark_eV": -5.8, "upper_mark_eV": -0.8}}, "states_at_the_fermi_level_per_eV_per_atom": 0.42, "mean_states_per_eV_per_atom_in_ranges_from_the_fermi_level": {"−1.5 to 0 eV": 0.77, "−0.3 to 0 eV": 0.55, "0 to 0.3 eV": 0.33, "0 to 1.5 eV": 0.25}, "shares_at_the_fermi_level_percent": {"Se 4p": 49, "Pd 4d": 36, "Ta 5d": 10, "the rest": 5}, "states_at_the_fermi_level_per_eV_per_atom_of_its_element": {"Pd 4d": 0.45, "Ta 5d": 0.24, "Se 4p": 0.41}}, "ground_state": {"method": "r²SCAN+rVV10", "program": "our DFT code", "energy_above_hull_meV_per_atom": 101, "magnetic_order": "none"}, "notes_on_the_results": {"notes": ["Part of Ta 5d lies far down, among the s bands, which pull its lower mark down to −8.2 eV, so that isn't given as a value.", "Within 1.5 eV of the Fermi level the density of states, per eV and atom and averaged over about 0.1 eV, is highest (1.04) at −0.95 eV. Within 1.5 eV of the Fermi level it is lowest (0.098) at +0.70 eV."]}, "run_times": {"this_property": ["Our DFT code, r²SCAN+rVV10 single point with density of states (12 atoms, 200 k-points, 1,134-point k-mesh for the density of states): 1.9 min on 16 vCPUs (Intel Xeon)."]}}